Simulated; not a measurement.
{"formula": "SrPb3Se4", "space_group": "I4/mmm", "property": "Bader charges", "method": {"name": "r²SCAN+rVV10, with Bader's analysis of the density", "program": "our DFT code", "known_error": "In our tests on over 100 crystals, our DFT code's and VASP's mean charges of an element differed by 0.01 e in the median, and by about 0.3 e at most, in perchlorates, where our DFT code's match a calculation with all the electrons."}, "notes": ["Sites are numbered by element in the order of the structure's list, and are given only where an element's atoms differ by 0.05 e or more.", "A Bader charge is not an oxidation state: in a salt it's usually smaller, and in an alloy it also counts how the atoms share the space.", "Our own script averages the atoms' charges, and gives any maximum of the density on a bond between two like atoms of a non-metal or metalloid to those atoms.", "The values leave out spin–orbit coupling.", "The remaining notes are on the crystal's structure and ground state.", "The ground state's two gaps alone don't show whether spin–orbit coupling has inverted the bands.", "Without spin–orbit coupling, the gap in r²SCAN+rVV10 of a compound of Pb, Bi or Po can be far wider than the real one, as it is in PbTe and Bi₂Te₃.", "With spin–orbit coupling a gap in r²SCAN+rVV10 is usually too narrow, unless the bands are inverted, so it needn't be nearer the real one than the gap without."], "structure": {"cell": {"a": 6.166, "c": 12.347}, "sites": [["Sr", "2a", 0, 0, 0], ["Pb", "2b", 0, 0, 0.5], ["Pb", "4d", 0, 0.5, 0.25], ["Se", "4c", 0, 0.5, 0], ["Se", "4e", 0, 0, 0.2509]], "relaxed_in": "r²SCAN+rVV10", "starting_structure": "a guess, made by putting other elements into another crystal's structure, and relaxing or resizing it with learned potentials"}, "values": {"mean_charges_e": {"Sr": 1.5, "Pb": 0.94, "Se": -1.08}, "charges_of_unlike_sites_e": {"Se1": -1.13, "Se2": -1.04}, "mean_basin_volumes_Å3": {"Sr": 19.3, "Pb": 25.9, "Se": 34.4}}, "ground_state": {"method": "r²SCAN+rVV10", "program": "our DFT code", "energy_above_hull_meV_per_atom": 2, "magnetic_order": "none"}, "run_times": {"this_property": ["Our DFT code, r²SCAN+rVV10 single point with Bader charges (8 atoms, 144 k-points): 33 s on 4 vCPUs (Intel Xeon)."]}}